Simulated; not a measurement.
{"formula": "Sc(SeO3)(OH)", "space_group": "P-1", "property": "relaxed structure and formation energy", "method": {"name": "r²SCAN", "program": "dft", "known_error": "On oxides and halides in our tests, it missed measured formation enthalpies by 0.07 eV per atom and volumes by 1% on average. Its competing phases and elements may have used any of our builds. Put on one zero, their energies agreed within 0.13 meV per atom in nine of ten, but about one magnetic run in fifty ended in another state."}, "notes": ["A learned potential took the relaxation's first steps, and DFT finished it. No distortion of lower symmetry was looked for, except any that an order of spins or orbitals brings, so the crystal may be unstable against one.", "The hull is built from a list of measured and predicted phases of these elements, in the same method. Most of those were relaxed by a learned potential and then loosely by DFT, which in a few left the potential's cell as it was.", "In our tests the cohesive energies of 22 transition metals missed by 0.4 eV per atom on average, and a compound carries its elements' errors in proportion.", "A label such as Sc1 counts that element's sites, in the structure's order.", "Our list of phases has no other structure of this formula, so none was compared.", "The gap in r²SCAN is typically 20 to 30% too narrow, by our tests."], "values": {"formation_energy_eV_per_atom": -1.984, "energy_above_hull_meV_per_atom": 0, "cohesive_energy_eV_per_atom": 4.88, "band_gap_eV": 4.52, "gap_is_direct": true, "least_direct_gap_eV": 4.52, "density_g_per_cm3": 3.55, "volume_Å3_per_atom": 12.63, "magnetic_order": "none", "dimensions_of_bonding": 3, "is_polar": false, "nearest_neighbours_Å": {"H–O": 0.97, "Se–O": 1.67, "Sc–O": 2.05}, "neighbours": {"Sc1 and Sc2": "6 O at 2.05 to 2.21 Å [ScO₆ octahedron, angles 77 to 101°]", "H1": "1 O at 0.97 Å, facing 1 O at 2.11 Å (O–H···O 147°)", "H2": "1 O at 0.97 Å, facing 1 O at 1.96 Å (O–H···O 147°)", "Se1 and Se2": "3 O at 1.67 to 1.75 Å [SeO₃ trigonal pyramid]", "O1 and O6": "1 H at 0.97 Å and 2 Sc at 2.05 to 2.06 Å (Sc–O–Sc 130 to 137°)", "O2, O3, O7 and O8": "1 Se at 1.67 to 1.69 Å and 1 Sc at 2.10 to 2.12 Å (Se–O–Sc 125 to 133°)", "O4 and O5": "1 Se at 1.74 to 1.75 Å and 2 Sc at 2.17 to 2.21 Å"}, "shortest_distances_of_other_pairs_Å": {"Sc–Sc": 3.43}, "lowest_mixture_of_other_formulas": [{"formula": "Sc2(SeO3)3·3H2O", "space_group": "R3c", "share_of_atoms": 0.548, "formation_energy_eV_per_atom": -1.59, "structure_is_from": "the Materials Project"}, {"formula": "Sc2O2(SeO3)", "space_group": "P2_1/c", "share_of_atoms": 0.286, "formation_energy_eV_per_atom": -2.751, "structure_is_from": "OQMD"}, {"formula": "Sc2(SeO3)3", "space_group": "P6_3/m", "share_of_atoms": 0.167, "formation_energy_eV_per_atom": -1.937, "structure_is_from": "the Materials Project"}], "energy_above_that_mixture_meV_per_atom": -5}, "structure": {"cell": {"a": 5.682, "b": 7.932, "c": 8.065, "alpha": 88.14, "beta": 79.24, "gamma": 82.07}, "sites": [["Sc", "2i", 0.0961, 0.0185, 0.1878], ["Sc", "2i", 0.3124, 0.6858, 0.4821], ["H", "2i", 0.1499, 0.2277, 0.4013], ["H", "2i", 0.4889, 0.0905, 0.7145], ["Se", "2i", 0.0967, 0.3687, 0.7667], ["Se", "2i", 0.44, 0.7312, 0.876], ["O", "2i", 0.0006, 0.2024, 0.3715], ["O", "2i", 0.1451, 0.5596, 0.3203], ["O", "2i", 0.1433, 0.1595, 0.7164], ["O", "2i", 0.175, 0.8662, 0.9562], ["O", "2i", 0.3306, 0.4426, 0.6234], ["O", "2i", 0.3499, 0.8758, 0.3046], ["O", "2i", 0.348, 0.1716, 0.0624], ["O", "2i", 0.4717, 0.7825, 0.6688]], "relaxed_in": "r²SCAN", "before_relaxation": {"source": "a guess, made by putting other elements into another crystal's structure, and relaxing or resizing it with learned potentials", "space_group": "P-1", "cell": {"a": 5.691, "b": 8.012, "c": 8.097, "alpha": 87.63, "beta": 79.63, "gamma": 82.33}, "sites": [["Sc", "2i", 0.0948, 0.0183, 0.1896], ["Sc", "2i", 0.3069, 0.6862, 0.486], ["H", "2i", 0.1537, 0.2312, 0.3945], ["H", "2i", 0.4934, 0.0882, 0.7085], ["Se", "2i", 0.1031, 0.3653, 0.7629], ["Se", "2i", 0.4358, 0.7355, 0.8812], ["O", "2i", 0.0038, 0.205, 0.3673], ["O", "2i", 0.1396, 0.5629, 0.3236], ["O", "2i", 0.1441, 0.158, 0.7141], ["O", "2i", 0.1727, 0.8684, 0.9599], ["O", "2i", 0.3353, 0.4396, 0.6192], ["O", "2i", 0.3469, 0.8767, 0.3093], ["O", "2i", 0.35, 0.1667, 0.0619], ["O", "2i", 0.4639, 0.7833, 0.6734]]}}, "notes_on_the_results": {"notes": ["Through its 6 O, each Sc shares an edge with 1 Sc, and corners with 2 Sc (Sc–O–Sc 130 to 137°) and 4 Se. Through its 3 O, each Se shares corners with 4 Sc.", "The formation energy is relative to hcp Sc (ferromagnetic in r²SCAN, unlike the real metal; the moments lower that metal by about 40 meV per Sc atom), H₂ molecules, trigonal Se and O₂ molecules.", "The relaxed crystal is itself among the listed phases, one built by analogy with a form of InHSeO₄.", "No moments survive from a start with parallel spins.", "The band gap is direct, at Γ."]}, "run_times": {"relaxation_and_ground_state": ["The learned potential PET-MAD, first guess at the structure, which DFT may not use (28 atoms): 13 s on 4 vCPUs (AMD EPYC).", "r²SCAN single point, 2 runs (28 atoms): 14 s (32 k-points, spin-polarised) and 22 s (112 k-points) on 16 vCPUs (Intel Xeon).", "r²SCAN relaxation (28 atoms, 32 k-points, 7 steps): 19 s on 16 vCPUs (Intel Xeon).", "r²SCAN single point with band energies, 2 runs (28 atoms, 32 k-points): 5 s (bands at 8 k-points) and 23 s (bands at 118 k-points) on 16 vCPUs.", "Together these used 23 vCPU-minutes."]}}